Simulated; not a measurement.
{"formula": "K2MgF4", "space_group": "I4/mmm", "property": "Bader charges", "method": {"name": "r²SCAN, with Bader's analysis of the density", "program": "our DFT code", "known_error": "In our tests on over 100 crystals, our DFT code's and VASP's mean charges of an element differed by 0.01 e in the median, and by about 0.3 e at most, in perchlorates, where our DFT code's match a calculation with all the electrons."}, "notes": ["A Bader charge is not an oxidation state: in a salt it's usually smaller, and in an alloy it also counts how the atoms share the space.", "Our own script averages the atoms' charges, and gives any maximum of the density on a bond between two like atoms of a non-metal or metalloid to those atoms.", "The remaining notes are on the crystal's structure and ground state.", "The gap of a halide in r²SCAN is typically 25 to 35% too narrow, by our tests."], "structure": {"cell": {"a": 3.959, "c": 13.126}, "sites": [["K", "4e", 0, 0, 0.3524], ["Mg", "2a", 0, 0, 0], ["F", "4c", 0, 0.5, 0], ["F", "4e", 0, 0, 0.1522]], "relaxed_in": "r²SCAN", "starting_structure": "a calculated one from the Materials Project"}, "values": {"mean_charges_e": {"K": 0.89, "Mg": 1.79, "F": -0.89}, "mean_basin_volumes_Å3": {"K": 18.7, "Mg": 4.4, "F": 15.2}}, "ground_state": {"method": "r²SCAN", "program": "our DFT code", "energy_above_hull_meV_per_atom": 0, "magnetic_order": "none"}, "run_times": {"this_property": ["Our DFT code, r²SCAN single point with Bader charges (7 atoms, 400 k-points): 7 s on 4 vCPUs (AMD EPYC)."]}}